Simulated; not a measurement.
{"formula": "MoI2", "space_group": "Cmce", "property": "relaxed structure and ground state", "method": {"name": "PBE", "program": "dft", "in_general": "The crystal is relaxed with density functional theory in a plane-wave PAW code, using PBE, a GGA functional, with spin. DFT starts from a learned potential's guess (PET-MAD or PET-OMat) where that lies near the starting structure, and from the starting structure too where the guess goes far. A few collinear magnetic orders are tried wherever a moment survives, and the relaxation keeps the starting symmetry unless such an order lowers it. All this is at 0 K, for perfectly ordered crystals, without zero-point energy, spin–orbit coupling, a Hubbard U or long-range dispersion forces.", "caveats": ["Spin–orbit coupling, which is left out, may narrow this gap. In our tests on 207 iodides, pooled over methods from PBE and r²SCAN to hybrids and G₀W₀, it took 0.2 eV off the gap in the median, and up to 0.5."]}, "structure": {"cell": {"a": 17.475, "b": 12.872, "c": 12.867}, "sites": [["Mo", "8d", 0.1086, 0, 0], ["Mo", "8f", 0, 0.0691, 0.1299], ["Mo", "8f", 0, 0.1299, 0.9309], ["I", "8d", 0.2715, 0, 0], ["I", "8f", 0, 0.1605, 0.3395], ["I", "16g", 0.1127, 0.0639, 0.7922], ["I", "16g", 0.1127, 0.2077, 0.0639]], "relaxed_in": "PBE", "starting_structure": "a measured one from the Crystallography Open Database", "before_relaxation": {"space_group": "Cmce", "cell": {"a": 15.803, "b": 12.562, "c": 12.562}, "sites": [["Mo", "8d", 0.1193, 0, 0], ["Mo", "8f", 0, 0.0654, 0.1356], ["Mo", "8f", 0, 0.1357, 0.9347], ["I", "8d", 0.2968, 0, 0], ["I", "8f", 0, 0.1505, 0.3492], ["I", "16g", 0.1233, 0.0736, 0.7915], ["I", "16g", 0.1237, 0.2086, 0.0733]]}}, "values": {"volume_Å3_per_atom": 40.2, "density_g_per_cm3": 4.82, "formation_energy_eV_per_atom": -0.397, "band_gap_eV": 1.69, "least_direct_gap_eV": 1.69, "magnetic_order": "none"}, "measured": ["Measured at an unlisted temperature: a = 15.803 Å, b = 12.562 Å and c = 12.562 Å (Zhurnal Neorganicheskoi Khimii 26, 1964, 1981; COD 1529547). The relaxed volume is 16.1% larger. In the measured cell, the relaxed fractional coordinates put the farthest atom 0.40 Å from its measured place."], "notes_on_the_results": {"notes": ["Relaxed MoI₂: space group Cmce, 36 atoms in the primitive cell, 40.20 Å³ per atom, 4.82 g/cm³", "Neighbours: Mo1, Mo2 and Mo3 have 4 Mo at 2.68 Å and 5 I at 2.79 to 2.94 Å. I1 has 1 Mo at 2.85 Å. I2 has 2 Mo at 2.94 Å (137° apart). I3 and I4 have 3 Mo at 2.79 to 2.80 Å.", "The strongest bonds, judged by their lengths, form layers, and the shortest contact between those is I–I at 4.35 Å.", "DFT ends in this structure both from the starting structure and from a learned potential's guess.", "Formation energy: −0.397 eV per atom, from bcc Mo (space group Im-3m) and solid I₂ (space group Cmce).", "Magnetism: no moments survive from a start with parallel spins.", "Band gap (PBE): 1.69 eV, direct, at a point near k = (0.08, 0.42, 0.39). The conduction bands are as low at the zone-boundary point k = (0.5, 0.5, 0.5), to within 0.01 eV. Spin–orbit coupling, which is left out, may narrow this gap. In our tests on 207 iodides, pooled over methods from PBE and r²SCAN to hybrids and G₀W₀, it took 0.2 eV off the gap in the median, and up to 0.5. Here k is in the reciprocal axes of the conventional cell."]}, "run_times": {"this_calculation": ["The learned potential PET-MAD, first guess at the structure, which DFT may not use (36 atoms): 13 s on 4 vCPUs (Intel Xeon).", "PBE single point, 2 runs (36 atoms, 8 k-points, spin-polarised): 3.0 to 3.2 min each on 4 vCPUs (Intel Xeon).", "PBE relaxation, 5 runs (36 atoms): from 17 s (8 k-points, 6 steps) to 40 s (8 k-points, 7 steps) on 16 vCPUs, summing to 2.2 min.", "PBE single point with band energies, 5 runs (36 atoms, 8 k-points): from 19 s (bands at 10 k-points) to 52 s (bands at 28 k-points) on 16 vCPUs, summing to 2.9 min.", "PBE single point with band energies (36 atoms, 8 k-points, bands at 5 k-points): 80 s on 4 vCPUs (Intel Xeon).", "Together these used 1.9 vCPU-hours."]}}